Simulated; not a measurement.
{"formula": "Eu2Au3Al4Si2", "space_group": "Cmmm", "property": "orbital make-up of the electronic states", "method": {"name": "r²SCAN, with Löwdin's projections of the states", "program": "our DFT code", "known_error": "In our tests on 61 crystals, our DFT code and VASP agreed within 0.05 eV on a centre and 1 point on a share nine times in ten, but another choice of orbitals often changes a share by 10 to 60% of itself, and typically moves a centre by 0.1 eV, or by 0.3 for an early metal's d and 0.7 for a metal's p."}, "notes": ["Our DFT code projects the states on free atoms' orbitals, made orthogonal by Löwdin's method, and our own script averages over energy, so counts and shares are approximate.", "A shell's centre is the mean energy of the middle 80% of its filled states, over all its element's atoms, and its marks are the means around their 10% and 90% points. Its count includes its share of the bonds, so a formally empty shell has one too.", "Energies are from the Fermi level, and states are counted down to −12 eV, or −17 for Eu 5d, Al 3p and Si 3p. A shell may have gaps between its marks, so its centre is a mean and needn't be a level. Weight in a distant band can pull a mark far out, and the centre too.", "Densities of states are of both spins, and are converged to about 5%, except beside narrow peaks and in dips. Those at the Fermi level are averaged over about 0.1 eV, so beside a steep edge they take in its tail.", "The rest of the states lies in shells that aren't named, such as most elements' outer s, or in no orbital, as between the atoms. Most metals' empty p shells aren't projected on, so their neighbours' counts and shares take in part of that weight.", "The d shell of Eu is wide enough to take in part of the neighbours' states, so its weight in the filled states and at the Fermi level can be too high.", "These states are calculated without spin–orbit coupling, which would split Au 5d and Eu 4f.", "The remaining notes are on the crystal's structure and ground state.", "r²SCAN puts Eu's filled 4f levels too high, which narrows the gap of a compound of divalent Eu or closes it, and its volume can be 5% too small.", "r²SCAN can choose the wrong magnetic order in a metal."], "values": {"filled_shells": {"Eu 5d": {"electrons_per_atom": 1.8, "centre_eV": -3.02, "lower_mark_eV": -8.4, "upper_mark_eV": -0.4}, "Eu 4f": {"electrons_per_atom": 6.8, "centre_eV": -0.37, "lower_mark_eV": -0.6, "upper_mark_eV": -0.2}, "Au 5d": {"electrons_per_atom": 9.5, "centre_eV": -5.9, "lower_mark_eV": -7.1, "upper_mark_eV": -4.6}, "Al 3p": {"electrons_per_atom": 2.2, "centre_eV": -3.68, "lower_mark_eV": -7.9, "upper_mark_eV": -0.6}, "Si 3p": {"electrons_per_atom": 2.9, "centre_eV": -3.15, "lower_mark_eV": -7.0, "upper_mark_eV": -0.9}}, "states_at_the_fermi_level_per_eV_per_atom": 0.5, "mean_states_per_eV_per_atom_in_ranges_from_the_fermi_level": {"−1.5 to 0 eV": 1.23, "−0.3 to 0 eV": 1.21, "0 to 0.3 eV": 0.4, "0 to 1.5 eV": 0.28}, "shares_at_the_fermi_level_percent": {"Eu 4f": 32, "Al 3p": 24, "Eu 5d": 19, "Si 3p": 10, "Au 5d": 4, "the rest": 11}, "states_at_the_fermi_level_per_eV_per_atom_of_its_element": {"Eu 5d": 0.52, "Eu 4f": 0.9, "Au 5d": 0.073, "Al 3p": 0.33, "Si 3p": 0.29}}, "structure": {"cell": {"a": 4.181, "b": 24.26, "c": 4.325}, "sites": [["Eu", "4i", 0, 0.1773, 0], ["Au", "2a", 0, 0, 0], ["Au", "4j", 0, 0.3773, 0.5], ["Al", "4i", 0, 0.4375, 0], ["Al", "4j", 0, 0.0603, 0.5], ["Si", "4j", 0, 0.2755, 0.5]], "relaxed_in": "r²SCAN", "starting_structure": "a calculated one, made by putting other elements into a structure from the Materials Project or the Crystallography Open Database and relaxing it with the learned potential PET-OMat"}, "ground_state": {"method": "r²SCAN", "program": "our DFT code", "energy_above_hull_meV_per_atom": 0, "magnetic_order": "antiferromagnetic"}, "notes_on_the_results": {"notes": ["Within 1.5 eV of the Fermi level the density of states, per eV and atom and averaged over about 0.1 eV, is highest (4.45) at −0.35 eV. It stays above half of that from −0.53 to −0.23 eV. Within 1.5 eV of the Fermi level it is lowest (0.19) at +1.30 eV.", "The remaining notes are on the crystal's structure and ground state.", "Spin–orbit coupling takes the ground state's density of states at the Fermi level from 0.50 to 0.63 per eV per atom."]}, "run_times": {"this_property": ["Our DFT code, r²SCAN single point with density of states (22 atoms, 108 k-points, 726-point k-mesh for the density of states, spin-polarised): 1.9 min on 16 vCPUs (AMD EPYC)."]}}